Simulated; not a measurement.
{"material": "amorphous B₂Ti₂O₇ on AlGaAs₂", "family": "amorphous insulators on silicon, germanium and other cubic channels", "design": {"channel": "AlGaAs2", "host": "B", "guest": "Ti", "share": 0.5, "nitrogen": 0}, "what": "one cell of amorphous B₂Ti₂O₇", "formula": "Ti20B20O70", "method": "Quenched from the melt with the learned potential PET-MAD, which also gave the vibrations, and relaxed with its cell in r²SCAN (our DFT code). The gap with vibrations is from one snapshot, so its difference from the gap at rest is noisy. A gap is at Γ. It passes over one filled level for every 20 anions, and up to as many empty ones that are spread over fewer than ten atoms. The optical permittivity is from r²SCAN in VASP.", "check_against_measurements": {"summary": "This method failed its check, against internal photoemission from one group on 12 channels and photoemission from seven groups on silicon. Between channels, a change in the insulator's conduction edge over the channel's valence edge was 0.68 eV off (root mean square), where 0.5 was allowed and predicting no change gives 0.70. A change of insulator was 0.69 eV off for electrons, against 0.64, and 0.87 for holes, against 0.92. Without silica, both were about twice as far off as predicting no change. Against internal photoemission, the conduction edges of insulators other than silica lay 0.5 eV too low on silicon, on average, and 0.5 eV too high on germanium. Barriers for holes were 0.7 eV too high on average, and Al₂O₃'s and HfO₂'s on silicon 0.9 to 2.3 eV too high. Nine of the alloy channels weren't compared, SiGe among them. The channel's gap, which the barrier for electrons subtracts, is unchecked, as are the density, the permittivity and the bonds.", "properties": {}}, "caveats": ["By our own rule, a cell is partly crystallised if its cations' strongest Bragg peak is over half a perfect crystal's. Glassy ones have 0.15 to 0.4 of it, and some lie between.", "The hybrid's gaps of these glasses can miss those of real films by about 2 eV either way. Silica's is 9.9 eV against a measured 8.9 (Afanas'ev and Stesmans, 2000)."], "quench_ps": 14.7, "partly_crystallised": false, "density_g_cm3": 2.637, "optical_permittivity_zz": 3.371, "gap_ev": {"r2scan": 3.475, "hse06": 4.725, "dielectric_dependent_pbe0": 5.968, "dielectric_dependent_pbe0_with_vibrations": 5.784}, "cations": {"B": {"anions_around": 3.1, "median_bond_angstrom": 1.375}, "Ti": {"anions_around": 5.45, "median_bond_angstrom": 1.919}}, "largest_force_left_ev_angstrom": 0.048, "structure_from_learned_potential": {"lattice_angstrom": [[11.333, 0.0, 0.0], [0.0, 11.333, 0.0], [0.0, 0.0, 11.333]], "sites_fractional": [["O", 0.3292, 0.7145, 0.4192], ["B", 0.2437, 0.9492, 0.1188], ["O", 0.5188, 0.4253, 0.6202], ["O", 0.6529, 0.7913, 0.7961], ["B", 0.8473, 0.7022, 0.4977], ["O", 0.3934, 0.4579, 0.4523], ["B", 0.6389, 0.7276, 0.8975], ["O", 0.1899, 0.3313, 0.3201], ["O", 0.4543, 0.9801, 0.2935], ["Ti", 0.0583, 0.9188, 0.243], ["O", 0.1586, 0.5354, 0.0751], ["Ti", 0.4694, 0.4469, 0.1358], ["O", 0.3682, 0.5485, 0.224], ["Ti", 0.6509, 0.2977, 0.6395], ["O", 0.0811, 0.2881, 0.0072], ["O", 0.2489, 0.1646, 0.4297], ["O", 0.0114, 0.8521, 0.7349], ["Ti", 0.3061, 0.554, 0.3646], ["B", 0.0638, 0.7586, 0.4591], ["O", 0.5849, 0.5482, 0.4583], ["O", 0.5821, 0.41, 0.0027], ["B", 0.3853, 0.1616, 0.0716], ["B", 0.1631, 0.2396, 0.3912], ["O", 0.1365, 0.0056, 0.0993], ["Ti", 0.9296, 0.3618, 0.1004], ["O", 0.3072, 0.908, 0.4691], ["O", 0.287, 0.5488, 0.9186], ["O", 0.977, 0.0486, 0.913], ["B", 0.1128, 0.4254, 0.2954], ["Ti", 0.0436, 0.6965, 0.6948], ["O", 0.1113, 0.5516, 0.6467], ["O", 0.1448, 0.5292, 0.346], ["Ti", 0.2038, 0.4006, 0.9876], ["O", 0.5557, 0.1621, 0.62], ["O", 0.2435, 0.3492, 0.8154], ["Ti", 0.3893, 0.7986, 0.0012], ["O", 0.7634, 0.6683, 0.1141], ["Ti", 0.2582, 0.0492, 0.5402], ["O", 0.0444, 0.0383, 0.3397], ["Ti", 0.5224, 0.8178, 0.6967], ["O", 0.3425, 0.7798, 0.6319], ["B", 0.7998, 0.9416, 0.153], ["Ti", 0.2157, 0.5135, 0.7602], ["O", 0.5076, 0.1675, 0.3424], ["O", 0.3375, 0.3752, 0.0672], ["O", 0.5067, 0.9758, 0.7069], ["O", 0.5712, 0.3354, 0.4482], ["Ti", 0.5956, 0.2615, 0.9408], ["Ti", 0.0246, 0.0146, 0.7531], ["O", 0.0566, 0.7941, 0.3485], ["O", 0.9072, 0.0949, 0.6825], ["O", 0.3898, 0.7799, 0.826], ["O", 0.9676, 0.7121, 0.5241], ["B", 0.4407, 0.0983, 0.2712], ["O", 0.907, 0.1988, 0.1178], ["O", 0.361, 0.5373, 0.6928], ["O", 0.2922, 0.1655, 0.9882], ["O", 0.5779, 0.5745, 0.1387], ["O", 0.1621, 0.0993, 0.8253], ["O", 0.7062, 0.8753, 0.1864], ["O", 0.9214, 0.6112, 0.7904], ["O", 0.6915, 0.6173, 0.8992], ["O", 0.5702, 0.7696, 0.9885], ["B", 0.9927, 0.1175, 0.4163], ["O", 0.7707, 0.0393, 0.091], ["O", 0.7866, 0.2334, 0.5786], ["B", 0.808, 0.1502, 0.0669], ["Ti", 0.0986, 0.1227, 0.9769], ["B", 0.8606, 0.1418, 0.5809], ["O", 0.7414, 0.217, 0.9941], ["O", 0.1261, 0.0261, 0.6094], ["O", 0.0185, 0.4083, 0.2239], ["O", 0.8941, 0.0881, 0.4751], ["O", 0.3538, 0.1108, 0.6656], ["O", 0.4406, 0.7808, 0.1556], ["B", 0.9609, 0.5246, 0.8743], ["Ti", 0.7327, 0.5979, 0.729], ["B", 0.2816, 0.7908, 0.5147], ["Ti", 0.7208, 0.5277, 0.0545], ["O", 0.5005, 0.1751, 0.0465], ["O", 0.3282, 0.9415, 0.0321], ["O", 0.0472, 0.2244, 0.4284], ["O", 0.1565, 0.7646, 0.5366], ["O", 0.6615, 0.2842, 0.7905], ["O", 0.5185, 0.3508, 0.2473], ["O", 0.2515, 0.7226, 0.0278], ["O", 0.2432, 0.8884, 0.2239], ["O", 0.7953, 0.709, 0.3924], ["B", 0.479, 0.5272, 0.6772], ["B", 0.4798, 0.0866, 0.6655], ["B", 0.3032, 0.7532, 0.7446], ["Ti", 0.6376, 0.6934, 0.4522], ["O", 0.0753, 0.4899, 0.8653], ["O", 0.774, 0.6866, 0.5922], ["O", 0.5554, 0.6162, 0.7027], ["O", 0.915, 0.9107, 0.1779], ["O", 0.5714, 0.8059, 0.5501], ["O", 0.1959, 0.7071, 0.7732], ["B", 0.532, 0.2849, 0.3463], ["B", 0.2292, 0.6064, 0.01], ["O", 0.8898, 0.48, 0.9629], ["O", 0.4584, 0.223, 0.8377], ["B", 0.5148, 0.444, 0.488], ["Ti", 0.4012, 0.8344, 0.305], ["Ti", 0.6236, 0.7411, 0.1605], ["Ti", 0.3111, 0.2004, 0.8196], ["O", 0.3576, 0.132, 0.188], ["O", 0.7411, 0.4606, 0.6772], ["O", 0.7897, 0.4168, 0.1491], ["O", 0.5579, 0.7537, 0.3237]]}, "structure_after_r2scan": {"lattice_angstrom": [[11.014, 0.119, -0.087], [0.119, 11.42, -0.147], [-0.087, -0.147, 11.485]], "sites_fractional": [["O", 0.3348, 0.7177, 0.4208], ["B", 0.2425, 0.9558, 0.1202], ["O", 0.5213, 0.4305, 0.615], ["O", 0.6573, 0.7934, 0.8006], ["B", 0.8479, 0.6971, 0.4969], ["O", 0.3886, 0.4569, 0.4491], ["B", 0.6413, 0.73, 0.8983], ["O", 0.1815, 0.3218, 0.3224], ["O", 0.4551, 0.9817, 0.3077], ["Ti", 0.0585, 0.9194, 0.2459], ["O", 0.1567, 0.5449, 0.0672], ["Ti", 0.4723, 0.4475, 0.1369], ["O", 0.3716, 0.5533, 0.227], ["Ti", 0.6448, 0.2981, 0.6426], ["O", 0.0769, 0.2945, 0.9897], ["O", 0.244, 0.1627, 0.4365], ["O", 0.0078, 0.8509, 0.7355], ["Ti", 0.305, 0.5582, 0.3634], ["B", 0.0656, 0.7625, 0.4613], ["O", 0.581, 0.5473, 0.4541], ["O", 0.5791, 0.4063, 0.0012], ["B", 0.3852, 0.1637, 0.0787], ["B", 0.1546, 0.2364, 0.3959], ["O", 0.132, 0.0128, 0.1043], ["Ti", 0.9288, 0.3555, 0.0851], ["O", 0.3059, 0.909, 0.4762], ["O", 0.2906, 0.5482, 0.9166], ["O", 0.9685, 0.0428, 0.913], ["B", 0.1117, 0.4183, 0.2883], ["Ti", 0.0434, 0.6962, 0.6927], ["O", 0.1096, 0.5489, 0.6485], ["O", 0.143, 0.5234, 0.3368], ["Ti", 0.2021, 0.4055, 0.9842], ["O", 0.5487, 0.1661, 0.6249], ["O", 0.2541, 0.3468, 0.8179], ["Ti", 0.3933, 0.804, 0.0011], ["O", 0.7685, 0.6646, 0.115], ["Ti", 0.2526, 0.0498, 0.5455], ["O", 0.0349, 0.0406, 0.3393], ["Ti", 0.5263, 0.8235, 0.6976], ["O", 0.3484, 0.7802, 0.6344], ["B", 0.7994, 0.941, 0.1486], ["Ti", 0.2192, 0.5094, 0.7603], ["O", 0.5218, 0.1692, 0.3325], ["O", 0.3349, 0.3795, 0.0722], ["O", 0.5102, 0.9798, 0.7105], ["O", 0.5732, 0.3345, 0.4474], ["Ti", 0.5955, 0.2569, 0.9416], ["Ti", 0.0179, 0.0109, 0.7557], ["O", 0.0596, 0.8002, 0.3537], ["O", 0.8914, 0.0853, 0.6872], ["O", 0.3946, 0.7831, 0.8266], ["O", 0.9698, 0.7137, 0.523], ["B", 0.4464, 0.0963, 0.2739], ["O", 0.9282, 0.1854, 0.1003], ["O", 0.3619, 0.5406, 0.6917], ["O", 0.2885, 0.1699, 0.997], ["O", 0.5741, 0.5796, 0.1268], ["O", 0.1557, 0.0988, 0.8329], ["O", 0.7048, 0.8782, 0.1845], ["O", 0.9206, 0.6144, 0.7931], ["O", 0.6893, 0.6174, 0.8969], ["O", 0.5752, 0.7744, 0.9905], ["B", 0.9835, 0.1175, 0.4204], ["O", 0.7705, 0.0398, 0.0897], ["O", 0.786, 0.2357, 0.5849], ["B", 0.8178, 0.1425, 0.0585], ["Ti", 0.0848, 0.1244, 0.984], ["B", 0.8535, 0.1371, 0.5862], ["O", 0.7522, 0.2154, 0.9895], ["O", 0.118, 0.0266, 0.614], ["O", 0.0234, 0.4027, 0.2053], ["O", 0.8887, 0.0833, 0.4816], ["O", 0.3463, 0.1098, 0.6722], ["O", 0.4432, 0.7906, 0.156], ["B", 0.9602, 0.5264, 0.8718], ["Ti", 0.7381, 0.5965, 0.729], ["B", 0.2862, 0.7922, 0.5176], ["Ti", 0.7212, 0.5295, 0.0473], ["O", 0.5015, 0.1852, 0.0554], ["O", 0.3254, 0.9451, 0.0322], ["O", 0.0363, 0.2242, 0.4333], ["O", 0.1603, 0.7639, 0.5396], ["O", 0.6494, 0.2933, 0.7938], ["O", 0.53, 0.3556, 0.2475], ["O", 0.2553, 0.7258, 0.0223], ["O", 0.2436, 0.893, 0.2222], ["O", 0.7931, 0.7048, 0.3931], ["B", 0.4821, 0.533, 0.6724], ["B", 0.477, 0.0914, 0.6771], ["B", 0.3075, 0.7528, 0.7446], ["Ti", 0.6341, 0.6912, 0.4547], ["O", 0.0774, 0.4895, 0.8617], ["O", 0.7772, 0.6762, 0.5901], ["O", 0.5587, 0.6218, 0.6962], ["O", 0.9176, 0.9044, 0.169], ["O", 0.5738, 0.8086, 0.551], ["O", 0.198, 0.7073, 0.7705], ["B", 0.5414, 0.2864, 0.3415], ["B", 0.2311, 0.6108, 0.005], ["O", 0.8886, 0.4799, 0.9565], ["O", 0.4631, 0.1865, 0.8437], ["B", 0.5143, 0.4439, 0.484], ["Ti", 0.4023, 0.8368, 0.3078], ["Ti", 0.6254, 0.7417, 0.1622], ["Ti", 0.306, 0.1919, 0.8304], ["O", 0.3597, 0.1245, 0.1897], ["O", 0.747, 0.4578, 0.6848], ["O", 0.7881, 0.4131, 0.1379], ["O", 0.5598, 0.7517, 0.3218]]}, "run_times": ["r²SCAN and HSE06 on the channel's crystal in our DFT code (8 atoms): 41 s on 16 vCPUs (AMD EPYC).", "melt, quench and vibrations of the glass with PET-MAD, 6 runs (110 atoms): 1,914 to 2,860 s each on 4 vCPUs (AMD EPYC).", "r²SCAN relaxation of the glass in our DFT code, 6 runs (110 atoms): 242 to 987 s each on 16 vCPUs (AMD EPYC, Intel Xeon).", "levels of the glass in our DFT code, once with HSE06 and twice with dielectric-dependent PBE0, 6 runs (110 atoms): 272 to 730 s each on 16 vCPUs (AMD EPYC, Intel Xeon).", "melt and quench of the insulator on the channel with PET-MAD, 10 runs (243 atoms): 1,064 to 1,293 s each on 16 vCPUs (AMD EPYC).", "r²SCAN relaxation of the stack in our DFT code, 10 runs (243 atoms): 284 to 983 s each on 16 vCPUs (Intel Xeon)."]}